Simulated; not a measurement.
{"formula": "Ge2Sb2Te5", "space_group": "P-3m1", "property": "vacancy", "of": {"defect": "Sb vacancy", "charge": 0}, "method": {"name": "r²SCAN+rVV10 supercell, relaxed in a fixed cell", "program": "dft", "known_error": "In 25 pure metals the vacancy's energy was 0.3 eV from the measured one on average and up to 1.1 eV off, and five vacancies other than O's in compounds with a gap were 0.2 to 1.1 eV too low; no alloy or metallic compound was checked, and of magnetic compounds only two oxides, whose O vacancies were 0.3 and 0.9 eV too high."}, "notes": ["Only the neutral defect was calculated, though in a crystal with a gap a charged one may cost less.", "The values leave out spin–orbit coupling.", "The remaining notes are on the crystal's structure and ground state.", "A crystal with this formula and space group has been made, but this one began from another, predicted structure, and needn't have the same arrangement of atoms.", "Without spin–orbit coupling, a narrow gap in r²SCAN+rVV10 of a compound of Sb, Te, Hg or Tl can be too wide as well as too narrow.", "With spin–orbit coupling a gap in r²SCAN+rVV10 is usually too narrow, so it needn't be nearer the real one than the gap without."], "values": {"formation_energy_with_its_atom_put_in_its_element_eV": null, "element_as": null, "change_of_net_moment_muB": null}, "structure": {"cell": {"a": 4.246, "c": 17.214}, "sites": [["Ge", "2d", "1/3", "2/3", 0.0993], ["Sb", "2c", 0, 0, 0.3134], ["Te", "1a", 0, 0, 0], ["Te", "2d", "1/3", "2/3", 0.4126], ["Te", "2d", "1/3", "2/3", 0.8038]], "relaxed_in": "r²SCAN+rVV10", "starting_structure": "a calculated one from the Materials Project"}, "ground_state": {"method": "r²SCAN+rVV10", "program": "dft", "energy_above_hull_meV_per_atom": 17, "magnetic_order": "none"}, "notes_on_the_results": {"notes": ["Its energy isn't settled. The electrons or holes that it frees crowd the bands of so small a supercell, which can make its energy far too high. In a supercell of 63 atoms that repeats every 11.2 Å, the calculation gave 0.01 eV for the vacancy, against rhombohedral Sb (space group R-3m). That is after 1.05 eV was taken off, by an estimate, for electrons or holes that crowd the bands. The vacancy is set against the supercell relaxed without it, which lies 0.03 eV above the undistorted crystal. A lone vacancy's energy in this crystal may be very different, so nothing here counts as a value. A learned potential (PET-OMat) gave DFT its first guess. Three further starting structures for DFT had a new bond between two of the vacancy's anions. Those gave no clearly lower form."]}, "run_times": {"this_property": ["The learned potential PET-OMat, relaxations of a supercell with a vacancy (62 atoms, 1 defect position): 30 s on 16 vCPUs (Intel Xeon).", "r²SCAN+rVV10 relaxation in a fixed cell, 5 runs (9 k-points): from 69 s (63 atoms, 7 steps) to 2.9 min (62 atoms, 8 steps) on 16 vCPUs (AMD EPYC), summing to 8.9 min.", "r²SCAN+rVV10 single point, 11 runs: from 31 s (62 atoms, 9 k-points) to 2.6 min (62 atoms, 9 k-points, spin-polarised) on 16 vCPUs, summing to 17 min.", "r²SCAN+rVV10 single point, 2 runs (9 atoms): 11 s (63 k-points) and 19 s (168 k-points) on 4 vCPUs (AMD EPYC).", "Together these used 7.0 vCPU-hours.", "Its runs, timed or not, include those on the perfect crystal, but not any shared ones behind its element's energy."]}}